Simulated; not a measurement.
{"title": "HBr turning NH₂ into NH₃, on aminated monoclinic HfO₂(001), with 3.8 bridging NH₂ and 3.8 bridging OH per nm²", "sort": "an anion's removal by an acid", "process": "chemical etching, by neutral molecules or atoms in a vacuum, with no ions, light or solvent", "equation": "*Hf + *NH₂ + HBr(g) → *Hf–Br + NH₃(g)", "notation": "A star marks an atom that is bound to the rest of the solid, a dot a dangling bond, and (g) one molecule or atom in the gas.", "surface": "aminated monoclinic HfO₂(001), with 3.8 bridging NH₂ and 3.8 bridging OH per nm².", "molecules": ["HBr, hydrogen bromide"], "series": [{"series": "A molecule parts over two of the surface's atoms (the proton's relay: none; the surface: aminated monoclinic HfO₂(001), with 3.8 bridging NH₂ and 3.8 bridging OH per nm²; the atoms to which its halves are drawn: Hf and NH₂)", "what_changes": "the etchant", "here": "HBr"}, {"series": "A molecule parts over two of the surface's atoms (the etchant: HBr; the proton's relay: none; the atoms to which its halves are drawn: a cation and NH₂)", "what_changes": "the surface and its site", "here": "aminated monoclinic HfO₂(001), with 3.8 bridging NH₂ and 3.8 bridging OH per nm²; Hf and NH₂"}], "method": {"slab": "The slab was cut from the bulk crystal, with 4 trilayers, of which the lowest is held. NH₃ was split on it, at places that were sought with the learned potential PET-MAD and ranked in r²SCAN+rVV10. Its back has the same ending, which is held too. For this record DFT relaxed all but the 40 held atoms of the slab's 128 (Hf₃₂N₈H₂₄O₆₄), in a periodic cell of 10.18 by 10.37 Å at 90° (1.06 nm²) that is 27.5 Å high.", "dft": "Plane-wave PAW DFT, with a cutoff of 540 eV (around which the plane waves fade out), the Γ point alone, Gaussian smearing of 0.01 eV and a dipole correction. Each gas is one molecule in a box, at the same cutoff. Structures were converged on r²SCAN+rVV10's own forces, to 0.03 eV/Å unless a doubt says otherwise, by our optimiser, in which a learned potential only chooses the next point. Each energy is then a single point with a search for lower electronic states, magnetic ones included. The values in HSE06-D3(BJ), rev-vdW-DF2, RPBE and ωB97M-V are such single points on r²SCAN+rVV10's structures, and not those methods' own minima or saddles. RPBE has no dispersion term, so can put a state that dispersion binds, as it does a large adsorbed molecule, far too high.", "search": "Paths were searched with the potential PET-MAD (PET-MAD-S 1.6, learned from r²SCAN without spin), with D3(BJ) added. From 3 choices of reacting atoms it relaxed 128 poses with the bonds half made, tried to climb from 4 of them to saddles, and drove the bonds from 16 other starts, and found 6 paths, repeats included. The choices were of these sorts: over two bonded atoms; over two atoms that aren't bonded. One of the lowest paths was then tried in DFT. A lower path, or another reaction altogether, may exist. Any barrier between the gas and the path's start wasn't searched for in DFT. Beside those counts, a second search from 23 new starts, with another learned potential, offered DFT one further path. The lowest product was also sought by a second search, from new starts.", "zero_point_terms": "They are harmonic, from the vibrations of 13 atoms at and around the reacting bonds, with all the others held."}, "known_errors": ["This sort of step hasn't been checked against measurements. Where 17 saddles from the same search were set against experiments, mostly for small molecules on silicon and metals, r²SCAN+rVV10's energy from the gas was off by 0.38 eV on average (70% of their mean size), and too low in 16.", "In a random 44 steps with a whole barrier, a harder search from another seed moved that by a mean 0.04 eV (3%), and lowered no highest saddle by over 0.05 eV, but in two it found only a barrier 0.3 or 0.5 eV (5 or 48%) higher. Of eight with a partial or stray path, it lowered one by 1.05 eV (75% of those barriers' mean). Of 11 with no barrier, it gave a saddle in one. ", "Energies are electronic ones, extrapolated to no smearing, with no zero-point, thermal or entropy terms and no spin–orbit coupling. They hold for this slab and coverage, and the slab's size wasn't varied for this case."], "reacting_bonds": {"mechanism_searched": "The molecule's Br goes to Hf. Its H goes to NH₂, which leaves as NH₃.", "site_and_mechanism": "over two bonded atoms", "bonds_to_form": ["Hf101–Br129", "N117–H130"], "bonds_to_break": ["Br129–H130"], "bonds_free_to_break_or_stay": ["N117–Hf98", "N117–Hf101"]}, "outcome": "No barrier was found along this path. DFT followed it downhill to the reacted state. It starts 0.14 eV below the reactants apart, with the gas's nearest atom 2.4 Å from one of the surface's. The step's largest rise is from the path's end to the products apart.", "values": [{"quantity": "barrier from the path's start to its end", "definition": "No saddle was found, in r²SCAN+rVV10. The other methods didn't test that.", "eV": {"r²SCAN+rVV10": 0.0}}, {"quantity": "largest rise", "definition": "Each method's own largest rise from one state to a later one, between the reactants and the products, among the states that it calculated. In r²SCAN+rVV10 it's from the path's end to the products apart. In r²SCAN+rVV10 its surface after the step lies 0.27 eV above the lowest product found, so a better way to the gas may need up to that much less.", "eV": {"r²SCAN+rVV10": 1.24, "HSE06-D3(BJ)": 1.18, "rev-vdW-DF2": 1.05, "RPBE": 0.26, "ωB97M-V": 1.27}, "agreement": "The slab's 4 methods with dispersion span 0.22 eV, or 18% of r²SCAN+rVV10's value.", "zero_point_term_to_add_eV": {"r²SCAN+rVV10": -0.14}}, {"quantity": "reaction energy", "definition": "The energy of the products apart less that of the reactants apart. It's negative where the step releases energy. The surface after was relaxed from this path's end, and may not be in its lowest form.", "eV": {"r²SCAN+rVV10": -0.26, "HSE06-D3(BJ)": -0.4, "rev-vdW-DF2": -0.26, "RPBE": -0.62, "ωB97M-V": -0.24}, "agreement": "The slab's 4 methods with dispersion agree on the sign, and span 0.16 eV, or 62% of r²SCAN+rVV10's value. RPBE, without dispersion, has the same sign as r²SCAN+rVV10.", "zero_point_term_to_add_eV": {"r²SCAN+rVV10": 0.05}}, {"quantity": "reaction energy to the lowest product found", "definition": "The same equation's energy, to the lowest product of a separate search over sites and conformers, which a learned potential proposed and DFT relaxed. No path to that product was calculated. This case's series take this value. Its route or site: over two bonded atoms. In it Hf98 is bonded to O115, O93, O106, O89, O83, O87 and Br129; Hf101 is bonded to O114, O95, O89, O107, O88 and Br129; Br129 is bonded to Hf101 and Hf98. r²SCAN+rVV10 chose that product, and in RPBE the record's other one is lower.", "eV": {"r²SCAN+rVV10": -0.53, "HSE06-D3(BJ)": -0.65, "rev-vdW-DF2": -0.47, "RPBE": -0.5, "ωB97M-V": -0.53}, "agreement": "The slab's 4 methods with dispersion agree on the sign, and span 0.18 eV, or 34% of r²SCAN+rVV10's value. RPBE, without dispersion, has the same sign as r²SCAN+rVV10."}, {"quantity": "reaction energy before anything leaves", "definition": "The energy of the path's end less that of the reactants apart.", "eV": {"r²SCAN+rVV10": -1.5, "HSE06-D3(BJ)": -1.58, "rev-vdW-DF2": -1.31, "RPBE": -0.88, "ωB97M-V": -1.52}, "agreement": "The slab's 4 methods with dispersion agree on the sign, and span 0.27 eV, or 18% of r²SCAN+rVV10's value. RPBE, without dispersion, has the same sign as r²SCAN+rVV10.", "zero_point_term_to_add_eV": {"r²SCAN+rVV10": 0.18}}, {"quantity": "desorption energy of what leaves", "definition": "The energy of the products apart less that of the path's end. It includes the surface's relaxation afterwards, and no barrier to it was searched for. In r²SCAN+rVV10 its surface after the step lies 0.27 eV above the lowest product found, so a better way to the gas may need up to that much less.", "eV": {"r²SCAN+rVV10": 1.24, "HSE06-D3(BJ)": 1.18, "rev-vdW-DF2": 1.05, "RPBE": 0.26, "ωB97M-V": 1.27}, "agreement": "The slab's 4 methods with dispersion agree on the sign, and span 0.22 eV, or 18% of r²SCAN+rVV10's value. RPBE, without dispersion, has the same sign as r²SCAN+rVV10.", "zero_point_term_to_add_eV": {"r²SCAN+rVV10": -0.14}}], "states": {"about": "All of these are r²SCAN+rVV10's, unless a key names another method. An atom's number is its place in the cell, and a bonded neighbour is any atom within about 1.3 times the sum of the covalent radii, which at a saddle can be a mere contact. Energies count from the surface before the step, with any arriving gas far away. Stiff vibrations are the harmonic ones above 1300 cm⁻¹, of the atoms around the reacting bonds alone. A slab's gap and edges are those of the whole thin slab at its k-points, surface states and underside included, so they aren't the material's own. Where a molecule has no bound empty level, its LUMO is a state of its box. The dipole is the whole cell's, and is positive where its positive end is on top.", "in_order": [{"state": "the surface before the step", "is": "a minimum", "lengths_Å": {"N117–Hf98": 2.3, "N117–Hf101": 2.2}, "stiff_vibrations_per_cm": [1563, 3121, 3500, 3581], "bonded_neighbours_Å": {"Hf98": "O115 2.02, O93 2.05, O106 2.17, O89 2.20, O83 2.22, O87 2.27, N117 2.30", "Hf101": "O114 1.98, O89 2.05, O95 2.06, O107 2.14, O88 2.20, N117 2.20", "N117": "H121 1.01, H126 1.01, Hf101 2.20, Hf98 2.30"}, "bader_charges_e": {"Hf98": 2.7, "Hf101": 2.66, "N117": -1.33}, "gap_eV": {"r²SCAN+rVV10": 4.27, "HSE06-D3(BJ)": 5.37}, "band_edges_from_the_vacuum_eV": {"r²SCAN+rVV10": {"highest_filled": -6.02, "lowest_empty": -1.75}, "HSE06-D3(BJ)": {"highest_filled": -6.7, "lowest_empty": -1.33}}, "dipole_e_Å": -0.01}, {"state": "the arriving gas", "is": "a molecule of HBr", "lengths_Å": {"Br129–H130": 1.42}, "stiff_vibrations_per_cm": [2637], "bonded_neighbours_Å": {"Br129": "H130 1.42", "H130": "Br129 1.42"}, "bader_charges_e": {"Br129": -0.13, "H130": 0.13}, "homo_lumo_gap_eV": {"r²SCAN+rVV10": 6.8, "HSE06-D3(BJ)": 7.31}}, {"state": "the path's start", "is": "no minimum, but the point from which DFT's free relaxation began, as the potential's search placed it", "energy_eV": -0.14, "lengths_Å": {"Hf101–Br129": 4.91, "N117–H130": 2.76, "Br129–H130": 1.42, "N117–Hf98": 2.33, "N117–Hf101": 2.21}}, {"state": "the path's end", "is": "a minimum", "energy_eV": -1.5, "lengths_Å": {"Hf101–Br129": 2.87, "N117–H130": 1.02, "Br129–H130": 2.6, "N117–Hf98": 3.17, "N117–Hf101": 2.4}, "stiff_vibrations_per_cm": [1635, 1650, 3298, 3451, 3483, 3545], "bonded_neighbours_Å": {"Hf98": "O93 1.99, O115 2.00, O106 2.10, O83 2.13, O89 2.15, O87 2.21", "Hf101": "O114 1.98, O95 2.01, O89 2.12, O107 2.17, O88 2.30, N117 2.40, Br129 2.87", "N117": "H126 1.02, H130 1.02, H121 1.03, Hf101 2.40", "Br129": "Hf101 2.87", "H130": "N117 1.02"}, "bader_charges_e": {"Hf98": 2.7, "Hf101": 2.66, "N117": -1.21, "Br129": -0.72, "H130": 0.42}, "gap_eV": {"r²SCAN+rVV10": 3.67, "HSE06-D3(BJ)": 4.59}, "dipole_e_Å": -0.34}, {"state": "the surface after the step", "is": "a minimum", "lengths_Å": {"Hf101–Br129": 2.72}, "stiff_vibrations_per_cm": [3566], "bonded_neighbours_Å": {"Hf98": "O115 1.99, O93 1.99, O106 2.10, O89 2.14, O83 2.16, O87 2.22", "Hf101": "O95 1.96, O114 1.96, O89 2.12, O107 2.14, O88 2.29, Br129 2.72", "Br129": "Hf101 2.72"}, "bader_charges_e": {"Hf98": 2.69, "Hf101": 2.62, "Br129": -0.69}, "gap_eV": {"r²SCAN+rVV10": 3.8, "HSE06-D3(BJ)": 4.73}, "band_edges_from_the_vacuum_eV": {"r²SCAN+rVV10": {"highest_filled": -6.49, "lowest_empty": -2.69}, "HSE06-D3(BJ)": {"highest_filled": -7.02, "lowest_empty": -2.29}}, "dipole_e_Å": -0.56}, {"state": "the leaving gas", "is": "a molecule of NH₃", "lengths_Å": {"N117–H130": 1.01}, "stiff_vibrations_per_cm": [1669, 1669, 3474, 3592, 3592], "bonded_neighbours_Å": {"N117": "H121 1.01, H130 1.01, H126 1.01", "H130": "N117 1.01"}, "bader_charges_e": {"N117": -1.05, "H130": 0.35}, "homo_lumo_gap_eV": {"r²SCAN+rVV10": 6.23, "HSE06-D3(BJ)": 6.76}}]}, "structures": {"about": "Positions in Å of the reacting groups and the atoms that hold them, with the vacuum along +z. The minima and saddles are r²SCAN+rVV10's. The slab is periodic in its plane, so two bonded atoms may be printed a cell apart.", "the path's start": "O83 5.98 8.65 14.04; O87 7.80 6.46 14.62; O88 7.80 11.65 14.62; O89 8.28 9.12 14.92; O93 4.97 7.00 15.76; O95 10.05 12.18 15.76; Hf98 6.77 7.94 15.99; Hf101 8.84 10.58 16.24; O106 5.62 9.64 16.70; O107 10.70 9.63 16.72; O114 7.40 11.59 17.14; O115 7.41 6.42 17.15; N117 8.08 9.02 17.60; H121 8.70 8.29 17.92; H126 7.49 9.28 18.38; Br129 9.43 10.76 21.11; H130 9.18 10.03 19.92", "the path's end": "O83 5.99 8.63 13.98; O87 7.78 6.46 14.62; O88 7.83 11.67 14.65; O89 8.26 9.15 15.11; O93 4.94 6.95 15.69; O95 10.08 12.14 15.67; Hf98 6.68 7.91 15.86; Hf101 8.91 10.69 16.42; O106 5.73 9.58 16.74; O107 10.73 9.55 16.69; O114 7.28 11.57 17.13; O115 7.52 6.66 17.18; N117 8.37 9.19 18.22; H121 8.20 8.18 18.12; H126 7.61 9.59 18.77; Br129 10.00 11.80 18.83; H130 9.21 9.32 18.77"}, "run_times": ["search for the step's paths with the learned potential PET-MAD and D3(BJ) (130 atoms): 1,906 s on 16 vCPUs (AMD EPYC).", "starts for a second search with the learned potential PET-MAD and D3(BJ) (130 atoms): 376 s on 8 vCPUs (AMD EPYC).", "searches for saddles and their ends with a learned potential, and not DFT (130 atoms): 41 s on one shared H100.", "single points on a second search's paths with the learned potential PET-MAD and D3(BJ) (130 atoms): 104 s on 4 vCPUs (AMD EPYC).", "r²SCAN+rVV10 relaxation, with the learned potential PET-MAD choosing the steps, 5 runs (126 to 128 atoms): 47 to 129 s each on 16 vCPUs (AMD EPYC, Intel Xeon, Intel Xeon 6975P-C).", "r²SCAN+rVV10 single point, with a search for lower electronic states, 7 runs (126 to 130 atoms): 88 to 152 s each on 16 vCPUs (AMD EPYC, Intel Xeon 6975P-C).", "r²SCAN+rVV10 relaxation of a molecule in the DFT code, with the learned potential PET-MAD choosing the steps, 3 runs (2 to 4 atoms): 13 to 26 s each on 8 vCPUs (AMD EPYC, Intel Xeon).", "r²SCAN+rVV10 single point of a molecule in the DFT code, with a search for lower electronic states, 3 runs (2 to 4 atoms): 11 to 21 s each on 8 vCPUs (AMD EPYC).", "r²SCAN+rVV10 search for saddles and their ends in the DFT code, with the learned potential PET-MAD choosing the steps (130 atoms): 250 s on 16 vCPUs (AMD EPYC).", "search for the lowest product with the learned potential PET-MAD and D3(BJ) (130 atoms): 399 s on 16 vCPUs (AMD EPYC).", "first guesses at the step's saddles with the learned potential PET-MAD and D3(BJ) (130 atoms): 280 s on 16 vCPUs (Intel Xeon).", "relaxations with a learned potential, and not DFT (126 atoms): 34 s on one shared H100.", "checks of the proposed structures with the learned potential PET-MAD and D3(BJ) (130 atoms): 46 s on 8 vCPUs (AMD EPYC).", "relaxations with the learned potential PET-MAD and D3(BJ) (126 atoms): 64 s on 8 vCPUs (AMD EPYC).", "rev-vdW-DF2 single point, with a search for lower electronic states, 2 runs (126 to 128 atoms): 61 to 85 s each on 16 vCPUs (AMD EPYC).", "RPBE single point, with a search for lower electronic states, 2 runs (126 to 128 atoms): 48 to 159 s each on 16 vCPUs (AMD EPYC, Intel Xeon).", "HSE06-D3(BJ) single point, with a search for lower electronic states (126 atoms): 354 s on 16 vCPUs (AMD EPYC).", "ωB97M-V single point, with a search for lower electronic states (126 atoms): 1,639 s on 16 vCPUs (Intel Xeon 6975P-C).", "rev-vdW-DF2 single point of a molecule in the DFT code, with a search for lower electronic states, 2 runs (2 to 4 atoms): 11 to 14 s each on 8 vCPUs (AMD EPYC).", "RPBE single point of a molecule in the DFT code, with a search for lower electronic states, 2 runs (2 to 4 atoms): 6 to 9 s each on 8 vCPUs (AMD EPYC).", "HSE06-D3(BJ) single point of a molecule in the DFT code, with a search for lower electronic states, 2 runs (2 to 4 atoms): 13 to 20 s each on 8 vCPUs (AMD EPYC).", "ωB97M-V single point of a molecule in the DFT code, with a search for lower electronic states, 2 runs (2 to 4 atoms): 33 to 42 s each on 8 vCPUs (AMD EPYC).", "HSE06-D3(BJ) single point, with a search for lower electronic states (128 atoms): 27 s on one H100.", "ωB97M-V single point, with a search for lower electronic states (128 atoms): 44 s on one H100.", "rev-vdW-DF2 single points on 2 structures in the DFT code, with a search for lower electronic states (130 atoms): 145 s on 16 vCPUs (AMD EPYC).", "RPBE single points on 2 structures in the DFT code, with a search for lower electronic states (130 atoms): 136 s on 16 vCPUs (AMD EPYC).", "HSE06-D3(BJ) single points on 2 structures in the DFT code, with a search for lower electronic states (130 atoms): 45 s on one H200.", "ωB97M-V single points on 2 structures in the DFT code, with a search for lower electronic states (130 atoms): 90 s on one H200.", "r²SCAN+rVV10 force constants by finite differences in the DFT code, 3 runs (126 to 130 atoms): 559 to 920 s each on 16 vCPUs (AMD EPYC).", "r²SCAN+rVV10 force constants by finite differences in the DFT code, 2 runs (2 to 4 atoms): 20 to 55 s each on 8 vCPUs (AMD EPYC)."]}